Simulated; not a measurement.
{"formula": "Sr6SnO8", "space_group": "Fm-3m", "property": "point defect", "of": {"defect": "F on O's site", "site": ["O", "24e", 0.2105, 0, 0]}, "method": {"name": "HSE06 supercell at one k-point, with the atoms held where r²SCAN left them after a search in PBEsol, and corrected for its size", "program": "VASP 6.6.1, with our DFT code for the band gap and the permittivities, and pydefect 0.10.1 for the correction"}, "notes": ["VASP then ran HSE06 on three of the defect's structures and on the perfect cell, with the atoms held. Those are the states that were stable in r²SCAN or might become so, and the hybrid hasn't tested any other charge. The valence-band top is the perfect cell's highest level, moved by r²SCAN's step from its k-point to the true top, and the gap of 4.0 eV is HSE06's by our DFT code. These values leave out spin–orbit coupling, which hardly changes the ground state's gap.", "Only the nearest neighbours are listed, so longer bonds may be left out.", "The remaining notes are on the crystal's structure and ground state.", "The gap in r²SCAN is typically 20 to 30% too narrow, by our tests."], "caution": "Some of these results are doubtful; see the notes after them.", "structure": {"cell": {"a": 10.135}, "sites": [["Sr", "24d", 0, 0.25, 0.25], ["Sn", "4a", 0, 0, 0], ["O", "8c", 0.25, 0.25, 0.25], ["O", "24e", 0.2105, 0, 0]], "relaxed_in": "r²SCAN", "starting_structure": "a calculated one, made by putting other elements into a structure from the Materials Project or the Crystallography Open Database and relaxing it with the learned potential PET-OMat"}, "values": {"host_band_gap_eV": 3.97, "stable_charges": null, "transition_levels": [{"charges": "+1/-1", "above_valence_band_eV": null, "below_conduction_band_eV": null}]}, "ground_state": {"method": "r²SCAN", "program": "our DFT code", "energy_above_hull_meV_per_atom": 31, "magnetic_order": "none"}, "notes_on_the_results": {"notes": ["Charges from +1 to −1 were calculated, in a supercell of 60 atoms whose images lie 10.1 Å apart. There, at one mean-value k-point, away from Γ, VASP relaxed 13 defect structures with PBEsol, and then, with r²SCAN, the best at each charge that the defect held. A relaxation stops, often at its first step in the second functional, once it is predicted to gain under 4 meV more in the first or 8 meV in the second, and that gain is counted. One that runs out of steps may have up to 50 meV left. The size correction (after Kumagai and Oba) uses a static permittivity of 12.1. Of two sites it is on the one that is lowest at a charge of +1, by 0.31 eV in PBEsol. Its other charges were started only there, and on another site its levels may differ.", "As the Fermi level rises through the gap, the defect's charge seems to go from +1 to −1. (+1/−1) isn't settled: at a charge of 0, the study in r²SCAN, with self-interaction taken out, traps its electron, and the hybrid binds it less than that study does, and by under 0.6 eV if at all, on a structure from that study. Whatever that state's energy, the charges +1 and −1 cross 3.70 eV above the valence-band top and 0.26 eV below the conduction-band bottom, so the donor level is at least that deep. The charge of −1 may not be stable at all, since the state at a charge of 0 may lie lower.", "Counting from the valence-band top, the study from r²SCAN's energies, in the same gap, has (+1/0) at 3.32 eV; (0/−1) unsettled at 3.97 eV. That study's energy at a charge of 0 isn't plain r²SCAN's, whose self-interaction tends to spread a carrier. The trapped electron's energy is taken from its orbital, as calculated in the same structure without that carrier. Not all of that study's levels are settled.", "At a charge of +1, it has 4 Sr at 2.60 Å and 1 Sn at 2.68 Å, where O had 1 Sn at 2.13 Å and 4 Sr at 2.57 Å, and lies 0.3 Å off the site. At a charge of −1, it has 4 Sr at 2.64 to 2.68 Å, where O had 1 Sn at 2.13 Å and 4 Sr at 2.57 Å (of which 1 Sn is now 3.29 Å away), and lies 1.2 Å off the site.", "With self-interaction taken out, the study in r²SCAN traps an electron 0.65 eV from the conduction-band bottom, at a charge of 0. Methods can differ by half an eV or more on such a carrier, even on one structure.", "These further numbers aren't settled. A state at a charge of 0 isn't counted, since a carrier is bound less than in r²SCAN with its self-interaction taken out. If it is counted, then by HSE06's own states, at +1, 0 and −1, the metastable (+1/0) lies 0.03 eV below the conduction-band bottom.", "HSE06 often makes so wide a gap too narrow, by a few tenths of an eV or, in the widest, by over 2 eV, so levels may lie further from one edge or both than is given, and one just inside the true gap may be missed."], "on_the_method": {"known_error": "Twenty donors' levels were 0.13 eV from measured ones on average, but the eight deeper than 0.1 eV were 0.3 off and the worst 1.2."}}, "run_times": {"this_property": ["Our DFT code, r²SCAN single point (15 atoms, 4×4×4 k-mesh): 11 s on 4 vCPUs (Intel Xeon 6975P-C).", "Our DFT code, HSE06 single point (15 atoms, 4×4×4 k-mesh): 19 s on 16 vCPUs (Intel Xeon 6975P-C).", "Our DFT code, r²SCAN single point with band energies (15 atoms, 4×4×4 k-mesh, bands at 4 k-points): 7 s on 4 vCPUs (Intel Xeon Platinum 8488C).", "Our DFT code, r²SCAN DFPT Γ-point phonons, permittivity and Born charges with their ground state (15 atoms, 4×4×4 k-mesh, further k-points of its own for the field's response): 35 s on 16 vCPUs (AMD EPYC).", "pydefect, finite-size charge corrections, 18 runs: 1 to 2 s each on 4 vCPUs (AMD EPYC), summing to 33 s.", "Its runs, timed or not, include those on the perfect crystal, and the semilocal search for the defect's structures."]}}